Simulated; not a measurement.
{"formula": "MgO2", "space_group": "Pa-3", "property": "Seebeck coefficient against doping and temperature", "of": {"carriers": "electrons"}, "method": {"name": "Boltzmann equation at a constant relaxation time, on r²SCAN's bands with spin–orbit coupling", "program": "The DFT code and BoltzTraP2 26.3.1"}, "notes": ["BoltzTraP2 interpolated the bands from 214 k-points that symmetry leaves distinct, and misses further points near the edges by about 1 meV.", "Each mass is that of one parabolic band with as many electrons and the same conductivity or Seebeck coefficient.", "While one sign of carrier conducts, the coefficient depends on how the relaxation time changes with energy, and not on its length. The second set of values has scattering in proportion to the density of states, which in doped crystals missed measurements by more, nearly always falling short, and sometimes had the wrong sign.", "Doping only moves the Fermi level in the static crystal's bands, which is crude at 10²¹ per cm³. Phonon drag and polarons are left out, and whether the crystal can be so doped or so heated isn't calculated.", "The remaining notes are on the crystal's structure and ground state.", "The gap in r²SCAN is typically 20 to 30% too narrow, by our tests."], "caution": "Some of these results are doubtful; see the notes after them.", "values": {"net_doping_per_cm3": [1e+18, 1e+19, 1e+20, 1e+21], "seebeck_coefficient_microvolt_per_K": {"300 K": [-826, -627, -429, -234], "600 K": [-876, -677, -479, -280], "900 K": [-897, -699, -500, -301]}, "seebeck_coefficient_with_scattering_by_density_of_states_microvolt_per_K": {"300 K": [-804, -606, -409, -227], "600 K": [-883, -684, -486, -289], "900 K": [-902, -704, -505, -306]}, "conductivity_over_relaxation_time_1e18_per_ohm_m_s": {"300 K": [0.01, 0.1, 0.99, 9.6], "600 K": [0.0087, 0.087, 0.87, 8.6], "900 K": [0.0079, 0.079, 0.79, 7.8]}, "fermi_level_above_the_conduction_band_bottom_eV": {"300 K": [-0.19, -0.13, -0.07, 0.0], "600 K": [-0.42, -0.31, -0.19, -0.06], "900 K": [-0.67, -0.49, -0.31, -0.13]}, "conductivity_mass_in_electron_masses": {"300 K": [2.8, 2.8, 2.8, 2.9], "600 K": [3.2, 3.2, 3.2, 3.3], "900 K": [3.6, 3.6, 3.6, 3.6]}, "seebeck_mass_in_electron_masses": {"300 K": [13, 13, 13, 13], "600 K": [9.6, 9.6, 9.6, 9.3], "900 K": [7.6, 7.6, 7.6, 7.4]}, "highest_power_factor_over_relaxation_time_1e10_W_per_m_K2_s": {"300 K": 53, "600 K": 67, "900 K": 71}, "doping_at_that_power_factor_per_cm3": {"300 K": 1e+21, "600 K": 1e+21, "900 K": 1e+21}, "seebeck_coefficient_at_that_power_factor_microvolt_per_K": {"300 K": -234, "600 K": -280, "900 K": -301}, "gap_of_these_bands_eV": 4.69}, "structure": {"cell": {"a": 4.834}, "sites": [["Mg", "4a", 0, 0, 0], ["O", "8c", 0.4112, 0.4112, 0.4112]], "relaxed_in": "r²SCAN", "starting_structure": "a calculated one from the Materials Project"}, "ground_state": {"method": "r²SCAN", "program": "dft", "energy_above_hull_meV_per_atom": 121, "magnetic_order": "none"}, "notes_on_the_results": {"notes": ["The bands have a gap of 4.69 eV, against a gap of 4.69 eV without spin–orbit coupling.", "Within 0.3 eV of their bottom, the conduction bands have minima at a point near k = (0.24, 0.24, 0.23) (8 valleys). Here k is in the reciprocal axes of the conventional cell. Valleys with a barrier of under 15 meV between them count as one.", "The highest power factor is sought among the dopings of 10¹⁷ to 10²¹ per cm³ that give the coefficient the carriers' own sign, and leave the Fermi level within 0.5 eV of the gap. At 300, 600 and 900 K it is still rising at one of those limits."], "on_the_method": {"known_error": "In our only tests with gaps over 1 eV in r²SCAN, on three oxides and TiCoSb, whose gaps reach 2.2 eV, it fell short of all 14 measured coefficients, typically by a third."}}, "run_times": {"this_property": ["r²SCAN+SOC single point with band energies, 3 runs (12 atoms, 5×5×5 k-mesh): from 7 s (bands at 53 k-points) to 14 s (bands at 166 k-points) on 16 vCPUs (AMD EPYC), summing to 29 s.", "BoltzTraP2, band interpolation and Boltzmann transport (12 atoms, 12 bands, 214 irreducible k-points): 8 s on 4 vCPUs (AMD EPYC).", "BoltzTraP2, band interpolation and search for valleys (12 atoms, 12 bands, 214 irreducible k-points): 4 s on 4 vCPUs (AMD EPYC).", "Together these used 8.5 vCPU-minutes."]}}